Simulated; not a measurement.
{"formula": "CsReO4", "space_group": "Pnma", "property": "surface energy and band edges", "of": {"face": "(0 0 1)", "termination": "2 O, with Cs at 0.79 Å beneath it as cut"}, "method": {"name": "r²SCAN on a slab, with HSE06 for the band edges that are marked so", "program": "dft", "known_error": "In our tests on ten faces, ionisation energies were on average 0.4 eV off in HSE06 and 0.8 in r²SCAN, and up to 1.1 and 1.7 too low (MgO), and seven faces' affinities 0.3 and 0.4 eV off on average, and up to 0.9 and 1.2; the surface energy is untested."}, "notes": ["The cut breaks 11.6 Cs–O (3.14 Å) bonds per nm², for the two new faces together.", "The slab is bare and stoichiometric. A learned potential (PET-OMat) chose its cut and starting positions, from which r²SCAN relaxed it, with its middle held. A reconstruction may have been missed.", "The values leave out spin–orbit coupling.", "The remaining notes are on the crystal's structure and ground state.", "The gap in r²SCAN is typically 20 to 30% too narrow, by our tests."], "caution": "Some of these results are doubtful; see the notes after them.", "structure": {"cell": {"a": 5.719, "b": 6.04, "c": 14.295}, "sites": [["Cs", "4c", 0.0267, 0.25, 0.1286], ["Re", "4c", 0.4543, 0.25, 0.882], ["O", "4c", 0.1266, 0.25, 0.5187], ["O", "4c", 0.1615, 0.25, 0.9136], ["O", "8d", 0.0134, 0.0163, 0.6836]], "relaxed_in": "r²SCAN", "starting_structure": "a calculated one from the Materials Project", "slab": {"atoms": 48, "thickness_A": 28.6, "surface_cell": {"a": 5.72, "b": 6.04, "gamma": 90.0}}}, "values": {"surface_energy_J_per_m2": 0.13, "ionisation_energy_eV": 7.45, "electron_affinity_eV": 2.51, "ionisation_energy_hse06_eV": 8.21, "electron_affinity_hse06_eV": 2.18, "gap_at_face_eV": 4.94, "tensile_surface_stress_averaged_over_directions_N_per_m": 0.2, "outer_atoms_move_out_from_slab_middle_A": {"O": -0.11}}, "ground_state": {"method": "r²SCAN", "program": "dft", "energy_above_hull_meV_per_atom": 0, "magnetic_order": "none"}, "notes_on_the_results": {"notes": ["The face is weakly bound and r²SCAN lacks long-range dispersion forces, so its surface energy may be too low.", "Another cut of this face gives 0.18 J/m²."]}, "run_times": {"this_property": ["The learned potential PET-OMat, first guess at the structure, which DFT may not use (24 atoms): 12 s on 4 vCPUs (AMD EPYC).", "The learned potential PET-OMat, screening and relaxations of candidate slabs, 3 runs (at most 128 atoms): from 3.0 min (1 face) to 8.9 min (12 faces) on 16 vCPUs (Intel Xeon), summing to 16 min.", "r²SCAN relaxation in a fixed cell, 12 runs (cell with vacuum): from 12 s (48 atoms, 9 k-points, 5 steps) to 1.8 min (72 atoms, 6 k-points, 5 steps) on 16 vCPUs, summing to 8.5 min.", "r²SCAN single point, 11 runs: from 8 s (24 atoms, 6 k-points, cell with vacuum) to 70 s (48 atoms, 3 k-points, cell with vacuum) on 4 vCPUs, summing to 7.0 min.", "r²SCAN single point, 10 runs (cell with vacuum): from 14 s (48 atoms, 16 k-points) to 2.2 min (72 atoms, 8 k-points) on 16 vCPUs, summing to 8.2 min.", "r²SCAN single point with band energies, 6 runs (cell with vacuum): from 22 s (48 atoms, 16 k-points, bands at 22 k-points) to 76 s (72 atoms, 8 k-points, bands at 18 k-points) on 16 vCPUs, summing to 5.5 min.", "r²SCAN single point with band energies, 2 runs (24 atoms, bands at 1 k-point): 20 s (12 k-points) and 22 s (18 k-points) on 4 vCPUs (Intel Xeon).", "HSE06 single point with band energies (24 atoms, 12 k-points, bands at 3 k-points): 43 s on 16 vCPUs (Intel Xeon).", "HSE06 single point, 6 runs (cell with vacuum): from 26 s (24 atoms, 6 k-points) to 55 s (48 atoms, 3 k-points) on 16 vCPUs, summing to 4.5 min.", "Together these used 12 vCPU-hours.", "These runs were for 6 cuts of its faces together."]}}